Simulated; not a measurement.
{"formula": "MgZnSeS", "space_group": "R3m", "property": "point defect", "of": {"defect": "N on S's site"}, "method": {"name": "r²SCAN supercell at one k-point, searched from several starting structures in PBEsol, corrected for its size, and set against HSE06's band edges", "program": "VASP 6.6.1, with our DFT code for the band edges and the permittivity, and pydefect 0.10.1 for the correction", "known_error": "Twenty-four acceptors' levels were 0.26 eV from measured ones on average, and mostly too deep, and localised holes were up to 0.8 eV too deep; formation energies were 0.5 eV off for Schottky and Frenkel pairs, nearly all in halides, and a like calculation of neutral oxygen vacancies was 0.8 eV off."}, "notes": ["Charges from +3 to −1 were calculated, in a supercell of 48 atoms whose images lie 10.6 Å apart. There, at one mean-value k-point, away from Γ, VASP relaxed 16 defect structures with PBEsol, and then, with r²SCAN, the best at each charge that the defect held. A relaxation stops, often at its first step in the second functional, once it is predicted to gain under 4 meV more in the first or 8 meV in the second, and that gain is counted. One that runs out of steps may have up to 50 meV left. The size correction (after Kumagai and Oba) uses a static permittivity of 7.6 to 7.9 by axis.", "The remaining notes are on the crystal's structure and ground state.", "The gap in r²SCAN is typically 20 to 30% too narrow, by our tests."], "caution": "Some of these results are doubtful; see the notes after them.", "values": {"host_band_gap_eV": 3.02, "stable_charges": [0, -1], "further_charges_may_be_stable": true, "transition_levels": [{"charges": "0/-1", "above_valence_band_eV": 0.54, "below_conduction_band_eV": 2.48, "kind": "hole localised at the defect"}], "formation_energy_with_fermi_level_at_valence_band_top_eV": {"+1": 3.18, "0": 2.31, "-1": 2.86}, "formation_energy_with_fermi_level_in_mid_gap_eV": 1.34, "growth_for_these_energies": {"favours_the_defect": "most", "chemical_potentials_from_elements_at_0_K_eV": {"N": -1.03, "S": -2.11}, "in_equilibrium_with": ["the phases into which the crystal would decompose, in its place", "N₂ gas at 1000 K and 1 bar", "elemental Zn", "solid MgS from the Materials Project", "solid ZnSe from the Materials Project", "solid MgSe from the Materials Project"]}, "unpaired_electrons": {"0": 1, "-1": 0}}, "structure": {"cell": {"a": 4.011, "c": 19.619}, "sites": [["Mg", "3a", 0, 0, 0], ["Zn", "3a", 0, 0, 0.4923], ["Se", "3a", 0, 0, 0.8683], ["S", "3a", 0, 0, 0.3731]], "relaxed_in": "r²SCAN", "starting_structure": "a calculated one from the Alexandria database"}, "ground_state": {"method": "r²SCAN", "program": "our DFT code", "energy_above_hull_meV_per_atom": 26, "magnetic_order": "none"}, "notes_on_the_results": {"notes": ["Aligned by the mean electrostatic potential, HSE06's valence-band top lies 0.36 eV below r²SCAN's, and its conduction-band bottom 0.13 eV above r²SCAN's, whose gap is 2.53 eV with the supercell's settings. Unless it is said below, a deep level stays put while those edges move, so its depth changes by that edge's shift.", "At the level (0/−1) the hole is localised on a single N (one with 3 Mg and 1 Zn neighbours). Its energy is taken from the orbital that it empties, in the distorted cell with that orbital filled, since r²SCAN would spread it out, and moves with the valence-band top from r²SCAN to HSE06. In our tests holes that spread this far over their neighbours came out 0.2 to 0.3 eV too deep in a cell of the usual size. It isn't known whether the defect can turn positive, since no starting structure put a second hole into the first one's distortion.", "At a charge of −1, it has 1 Zn at 1.94 Å and 3 Mg at 2.02 Å, where S had 1 Zn at 2.34 Å and 3 Mg at 2.44 Å. At a charge of 0 the defect has the localised hole. 50% of its orbital is on one N, with 9% on one Se and 7% on one Zn nearby. The N's bond to Zn, of 1.94 Å, lengthens by 0.02 Å, and its 3 bonds to Mg, of 2.02 Å, lengthen by between 0.09 and 0.14 Å.", "These energies put the crystal 26 meV per atom above its competing phases of other formulas, which is within the functional's error, so it is taken as level with them, which narrows the chemical potentials' range or fixes them.", "The following capture's numbers are only for information, and aren't settled, since the carrier is loosely trapped, and in GaN such a one's emission came out 0.8 eV too low. At a charge of 0 the defect can capture an electron from the conduction-band bottom, which frees 2.48 eV. The atoms then move, by 1.8 amu^½ Å in mass-weighted distance, and give 0.43 eV to phonons, so the emission peaks at 2.05 eV. Of that relaxation, 0.15 eV is the correction for the cell's size, mostly for the ions' polarisation beyond it. The motion and its forces are only those within the cell. By the forces that set off that motion, the phonons' mean energy is 43 meV, and so the Huang–Rhys factor is 10. That makes the band 0.32 eV wide at half its height in the cold, and 0.39 eV at 300 K. The two states' parabolas cross 2.4 eV up, which is the classical barrier to capture without light. Any error in HSE06's gap passes into these energies.", "N₂ is taken as no richer than at 1000 K and 1 bar, and all else is at 0 K. With the Fermi level less than 0.17 eV below the conduction-band bottom its energy is below zero, so it would form until it had pushed the Fermi level back.", "Only the nearest neighbours are listed, so longer bonds may be left out. HSE06 often makes so wide a gap too narrow, by a few tenths of an eV or, in the widest, by over 2 eV, so levels may lie further from one edge or both than is given, and one just inside the true gap may be missed. The edges' error also passes into the formation energies of charged states, and of those with a shallow or localised carrier."]}, "run_times": {"this_property": ["Our DFT code, r²SCAN single point (4 atoms, 108 k-points): 4 s on 4 vCPUs (AMD EPYC).", "Our DFT code, HSE06 single point (4 atoms, 108 k-points): 11 s on 16 vCPUs (AMD EPYC).", "Our DFT code, r²SCAN single point with band energies (4 atoms, 196 k-points, bands at 4 k-points): 5 s on 4 vCPUs (AMD EPYC).", "Our DFT code, r²SCAN DFPT Γ-point phonons, permittivity and Born charges with their ground state (4 atoms, 196 k-points, further k-points of its own for the field's response): 27 s on 4 vCPUs (AMD EPYC).", "pydefect, finite-size charge corrections, 23 runs: 1 to 4 s each on 4 vCPUs (AMD EPYC), summing to 69 s.", "Its runs, timed or not, include those on the perfect crystal, and any on an element, but not those behind its hull of competing phases."]}}